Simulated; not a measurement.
{"formula": "CaMgSi2O6", "space_group": "C2/c", "property": "relaxed structure and ground state", "method": {"name": "RPBE", "program": "dft", "in_general": "The crystal is relaxed with density functional theory in a plane-wave PAW code, using RPBE, a GGA functional, with spin. DFT starts from a learned potential's guess (PET-MAD or PET-OMat) where that lies near the starting structure, and from the starting structure too where the guess goes far. A few collinear magnetic orders are tried wherever a moment survives, and the relaxation keeps the starting symmetry unless such an order lowers it. All this is at 0 K, for perfectly ordered crystals, without zero-point energy, spin–orbit coupling, a Hubbard U or long-range dispersion forces."}, "structure": {"cell": {"a": 10.023, "b": 9.168, "c": 5.399, "beta": 107.07}, "sites": [["Ca", "4e", 0, 0.2038, 0.25], ["Mg", "4e", 0, 0.5945, 0.25], ["Si", "8f", 0.214, 0.092, 0.7639], ["O", "8f", 0.116, 0.4123, 0.1433], ["O", "8f", 0.1367, 0.2463, 0.6812], ["O", "8f", 0.152, 0.0114, -0.0099]], "relaxed_in": "RPBE", "starting_structure": "a measured one from the Crystallography Open Database", "before_relaxation": {"space_group": "C2/c", "cell": {"a": 9.74, "b": 8.917, "c": 5.25, "beta": 105.87}, "sites": [["Ca", "4e", 0, 0.1985, 0.25], ["Mg", "4e", 0, 0.5919, 0.25], ["Si", "8f", 0.2138, 0.0932, 0.7706], ["O", "8f", 0.1155, 0.4131, 0.1419], ["O", "8f", 0.1391, 0.2502, 0.6822], ["O", "8f", 0.1493, 0.0174, 0.0046]]}}, "values": {"volume_Å3_per_atom": 11.86, "density_g_per_cm3": 3.03, "formation_energy_eV_per_atom": -2.743, "band_gap_eV": 4.91, "least_direct_gap_eV": 4.91, "magnetic_order": "none"}, "measured": ["Measured at an unlisted temperature: a = 9.740 Å, b = 8.917 Å, c = 5.250 Å and β = 105.87° (Thompson and Downs, American Mineralogist, 2007; COD 1000007). The relaxed volume is 8.1% larger. In the measured cell, the relaxed fractional coordinates put every atom within 0.11 Å of its measured place."], "notes_on_the_results": {"notes": ["Relaxed CaMgSi₂O₆: space group C2/c, 20 atoms in the primitive cell, 11.86 Å³ per atom, 3.03 g/cm³", "Neighbours: Ca has 8 O (6 at 2.36 to 2.60 and 2 at 2.94 Å). Mg has 6 O (2 at 2.10, 2 at 2.11 and 2 at 2.21 Å) [MgO₆ octahedron, angles 82 to 94°]. Si has 4 O at 1.61 to 1.71 Å [SiO₄ tetrahedron, angles 103 to 119°]. O1 has 1 Si at 1.63 Å, 2 Mg at 2.10 and 2.21 Å and 1 Ca at 2.39 Å. O2 has 1 Si at 1.61 Å, 1 Mg at 2.11 Å and 1 Ca at 2.36 Å. O3 has 2 Si at 1.69 and 1.71 Å (138° apart) and 2 Ca at 2.60 and 2.94 Å. The shortest Ca–Si distance is 3.14 Å, Si–Si 3.18 Å, Mg–Mg 3.21 Å, Mg–Si 3.27 Å and Ca–Mg 3.27 Å.", "Formation energy: −2.743 eV per atom, from fcc Ca (space group Fm-3m), hcp Mg (space group P6_3/mmc), Si (space group Fd-3m) and O₂ molecules.", "Magnetism: no moments survive from a start with parallel spins.", "Band gap (RPBE): 4.91 eV, direct, at Γ."]}, "run_times": {"this_calculation": ["RPBE single point, 2 runs (20 atoms): 10 s (168 k-points) and 17 s (45 k-points, spin-polarised) on 4 vCPUs (AMD EPYC).", "RPBE relaxation (20 atoms, 45 k-points, 9 steps): 66 s on 4 vCPUs (Intel Xeon).", "RPBE single point with band energies (20 atoms, 40 k-points, bands at 87 k-points): 8 s on 16 vCPUs (Intel Xeon).", "RPBE single point with band energies (20 atoms, 40 k-points, bands at 6 k-points): 8 s on 4 vCPUs (Intel Xeon).", "Together these used 8.9 vCPU-minutes."]}}